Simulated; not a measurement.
{"formula": "TaAl3", "space_group": "I4/mmm", "property": "lattice thermal conductivity", "of": {"temperature_K": 300}, "method": {"name": "the phonons' Boltzmann equation with three-phonon, four-phonon and isotope scattering but none by electrons, and wave-like tunnelling between branches, on forces from r²SCAN", "program": "The DFT code, phono3py 4.13 and FourPhonon 1.3, with our own scripts for the force constants", "known_error": "In our test on six metals, against the lattice's part in published calculations that have the electrons' scattering, three came within 15% and three were about 2 to 4 times too high, and four carbides and nitrides that we checked for their high values were 4 to 9 times too high."}, "notes": ["The conductivity is a mean over directions, for the perfect lattice as it is at 0 K, whether or not that survives to this temperature.", "The force constants were fitted to the forces in 96 randomly displaced supercells, without the long-range forces of Born charges, which need a gap.", "In r²SCAN the crystal has no gap, or one of under 0.1 eV. Heat that electrons carry, which is most of a good metal's, is left out, and so is their scattering of phonons. In our test, InAs, InSb and black phosphorus, whose calculated gaps are under 0.1 eV, came within 13% of their measured conductivities. Cu, TiC and θ-TaN came within 15% of the lattice's part in published calculations that have that scattering, but W was 4 times as high. Al was about 2 to 3.5 times as high as published even without it.", "The strongest bonds set the cubic forces' share, which says little of a loosely held atom.", "The carriers' medians are weighted by the heat that each mode carries, and that of the free path needn't be the product of the other two. These medians follow whichever modes still carry the heat, so more scattering can raise them.", "Branches are counted from the lowest at each wavevector.", "The phonons' mesh has 4,046 wavevectors, and a listed mode's share of the heat is that of all its equivalent wavevectors together. The modes nearest Γ also stand for the longer waves that the mesh misses, so their shares, and those of the lowest frequencies, depend on the mesh.", "The grains' walls are taken to scatter every phonon.", "The heat capacity and the diffusivity too are the vibrations' alone.", "The supercells' electrons are smeared by 0.2 eV, which weakens any anomaly that comes from the Fermi surface.", "Wavevectors q are in the reciprocal axes of the conventional cell.", "The values leave out spin–orbit coupling."], "structure": {"cell": {"a": 3.836, "c": 8.504}, "sites": [["Ta", "2a", 0, 0, 0], ["Al", "2b", 0, 0, 0.5], ["Al", "4d", 0, 0.5, 0.25]], "relaxed_in": "r²SCAN", "starting_structure": "a measured one from the Crystallography Open Database"}, "values": {"conductivity_W_per_m_K": 24, "conductivity_by_axis_W_per_m_K": {"a": 27, "b": 27, "c": 17}, "isotopically_pure_conductivity_W_per_m_K": 24, "conductivity_in_100_nm_grains_W_per_m_K": 15, "lattice_thermal_diffusivity_mm2_per_s": 10, "isochoric_heat_capacity_MJ_per_m3_K": 2.32, "heat_carriers": {"median_free_path_nm": 41, "median_speed_km_per_s": 3.6, "median_lifetime_ps": 14, "percent_of_heat_capacity_that_carries_half_the_heat": 3.8}, "frequency_below_which_heat_is_carried_cm-1": {"50%": 116, "90%": 277}, "percent_of_heat_by_frequency_cm-1": {"0 to 50": 18, "50 to 100": 22, "100 to 150": 29, "150 to 200": 4, "200 to 250": 10, "250 to 300": 11, "300 to 350": 5, "over 350": 2}, "percent_of_heat_by_branch": {"1": 21, "2": 21, "3": 29, "4": 0, "5": 7, "6": 13, "7 to 12": 8}, "modes_that_carry_the_most_heat": [{"branch": 3, "at": "q = (1/17, 0, 0)", "equivalent_wavevectors": 4, "frequency_cm-1": 31, "speed_km_per_s": 6.0, "lifetime_ps": 160, "percent_of_heat": 2.8}, {"branch": 3, "at": "q = (1/17, 0, 1/7)", "equivalent_wavevectors": 8, "frequency_cm-1": 48, "speed_km_per_s": 6.2, "lifetime_ps": 54, "percent_of_heat": 1.9}, {"branch": 1, "at": "q = (1/17, 0, 1/7)", "equivalent_wavevectors": 8, "frequency_cm-1": 31, "speed_km_per_s": 3.9, "lifetime_ps": 100, "percent_of_heat": 1.5}, {"branch": 3, "at": "q = (0, 0, 1/7)", "equivalent_wavevectors": 2, "frequency_cm-1": 37, "speed_km_per_s": 6.5, "lifetime_ps": 120, "percent_of_heat": 1.4}, {"branch": 1, "at": "q = (1/17, 0, 0)", "equivalent_wavevectors": 4, "frequency_cm-1": 20, "speed_km_per_s": 3.9, "lifetime_ps": 140, "percent_of_heat": 1.1}, {"branch": 3, "at": "q = (2/17, 1/17, 1/7)", "equivalent_wavevectors": 16, "frequency_cm-1": 80, "speed_km_per_s": 5.8, "lifetime_ps": 20, "percent_of_heat": 0.9}, {"branch": 3, "at": "q = (1/17, 1/17, 1/7)", "equivalent_wavevectors": 8, "frequency_cm-1": 59, "speed_km_per_s": 6.2, "lifetime_ps": 28, "percent_of_heat": 0.9}, {"branch": 2, "at": "q = (1/17, 0, 1/7)", "equivalent_wavevectors": 8, "frequency_cm-1": 33, "speed_km_per_s": 4.2, "lifetime_ps": 49, "percent_of_heat": 0.8}], "heat_capacity_weighted_anharmonic_linewidth_percent_of_frequency": 0.7, "cubic_forces_at_classical_thermal_displacements_percent_of_harmonic": 11, "four_phonon_percent_of_heat_carrying_phonons_scattering": 5, "tunnelling_percent_of_conductivity": 0}, "measured": ["Measured: thermal conductivity 11.4 W/(m K)."], "ground_state": {"method": "r²SCAN", "program": "dft", "energy_above_hull_meV_per_atom": 0, "magnetic_order": "none"}, "notes_on_the_results": {"notes": ["The conductivity would be 5% higher without four-phonon scattering, and 3% lower in the relaxation-time approximation.", "Our own correction for the longest sound waves, which phono3py's mesh samples poorly, gives 6% of the conductivity.", "A separate calculation of its harmonic spectrum, by frozen waves, found no imaginary mode at its own wavevectors."]}, "run_times": {"this_property": ["Drawing of randomly displaced supercells: 1 s on 4 vCPUs (AMD EPYC).", "r²SCAN single point, 98 runs: from 3 s (20 atoms, 60 k-points) to 45 s (32 atoms, 100 k-points) on 16 vCPUs, summing to 16 min.", "r²SCAN single point, 2 runs (16 atoms, 75 k-points): 8 to 25 s each on 4 vCPUs (AMD EPYC).", "phono3py and FourPhonon, phonon Boltzmann transport with three-phonon scattering and randomly sampled four-phonon processes, after a fit of force constants to given forces (4 atoms, 4,046 three-phonon q-points): 2.7 min on 16 vCPUs (AMD EPYC).", "Together these used 4.9 vCPU-hours."]}}